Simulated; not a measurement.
{"formula": "Y3Ni3Al8", "space_group": "C2/m", "property": "Bader charges", "method": {"name": "r²SCAN, with Bader's analysis of the density", "program": "our DFT code", "known_error": "In our tests on over 100 crystals, our DFT code's and VASP's mean charges of an element differed by 0.01 e in the median, and by about 0.3 e at most, in perchlorates, where our DFT code's match a calculation with all the electrons."}, "notes": ["Sites are numbered by element in the order of the structure's list, and are given only where an element's atoms differ by 0.05 e or more.", "A Bader charge is not an oxidation state: in a salt it's usually smaller, and in an alloy it also counts how the atoms share the space.", "Our own script averages the atoms' charges, and gives any maximum of the density on a bond between two like atoms of a non-metal or metalloid to those atoms.", "Electrons between the atoms, as in an electride, count as an atom's unless the density has a maximum there."], "structure": {"cell": {"a": 15.432, "b": 4.312, "c": 8.821, "beta": 124.69}, "sites": [["Y", "2a", 0, 0, 0], ["Y", "4i", 0.2839, 0, 0.2899], ["Ni", "2c", 0, 0, 0.5], ["Ni", "4i", 0.3481, 0, 0.9979], ["Al", "4i", 0.13, 0, 0.4262], ["Al", "4i", 0.1504, 0, 0.867], ["Al", "4i", 0.3501, 0, 0.7257], ["Al", "4i", 0.491, 0, 0.3241]], "relaxed_in": "r²SCAN", "starting_structure": "a calculated one from the Alexandria database"}, "values": {"mean_charges_e": {"Y": 1.53, "Ni": -2.45, "Al": 0.35}, "charges_of_unlike_sites_e": {"Y1": 1.62, "Y2": 1.48, "Ni1": -2.33, "Ni2": -2.51, "Al1": -0.19, "Al2": 0.9, "Al3": -0.22, "Al4": 0.89}, "mean_basin_volumes_Å3": {"Y": 15.5, "Ni": 24.7, "Al": 15.1}}, "ground_state": {"method": "r²SCAN", "program": "our DFT code", "energy_above_hull_meV_per_atom": 96, "magnetic_order": "none"}, "run_times": {"this_property": ["Our DFT code, r²SCAN single point with Bader charges (14 atoms, 400 k-points): 22 s on 16 vCPUs (AMD EPYC)."]}}